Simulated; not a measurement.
{"series": "The inversion domain boundary of the type IDB* on (1 0 -1 0) in wurtzite BeO, by biaxial strain", "what_changes": "the biaxial strain", "about": "These values are gathered from the members' own records, and the series may have further members that aren't given here. A pair of members is compared in the methods that have both. The methods disagree on it if two put it in opposite orders, each by more than any stated margin, and it's otherwise too close to tell if one is within that margin. Signs are counted likewise. A percentage is null where the mean size is within the margin. Agreement between methods doesn't show that they're right.", "quantities": [{"quantity": "the fault's energy, in mJ/m²", "methods_and_checks": [{"for": ["−2% of biaxial strain", "+2% of biaxial strain"], "about": "r²SCAN relaxed a member in the DFT code, with plane waves and PAW, and any other functional is a single point on that structure, scaled to its own volume but for HSE06 and TASK. The strain lies in the fault's plane, and the crystal is free along the normal. Boundaries of this sort haven't been checked against measurements. The effect of strain or of carriers hasn't been checked against measurements."}, {"for": ["none"], "about": "r²SCAN relaxed a member in the DFT code, with plane waves and PAW, and any other functional is a single point on that structure, scaled to its own volume but for HSE06 and TASK. Boundaries of this sort haven't been checked against measurements."}], "members": [{"member": "−2% of biaxial strain", "r2SCAN": 289.0, "HSE06": 272.0, "PBEsol": 293.0, "LDA": 324.0}, {"member": "none", "r2SCAN": 215.0, "HSE06": 196.0, "PBEsol": 223.0, "LDA": 250.0}, {"member": "+2% of biaxial strain", "r2SCAN": 140.0, "HSE06": 118.0, "PBEsol": 149.0, "LDA": 173.0}], "agreement": {"margin": 2.0, "all methods": {"on_each_member's_sign": {"agree": 3, "disagree": 0}, "on_each_pair's_order": {"agree": 3, "disagree": 0}}, "HSE06 against r2SCAN": {"on_each_member's_sign": {"agree": 3, "disagree": 0}, "on_each_pair's_order": {"agree": 3, "disagree": 0}, "mean_difference": -19.3, "mean_absolute_difference_as_percent_of_the_mean_size": 9.0, "mean_absolute_difference_in_changes_between_members_as_percent_of_their_mean_size": 3.4}, "PBEsol against r2SCAN": {"on_each_member's_sign": {"agree": 3, "disagree": 0}, "on_each_pair's_order": {"agree": 3, "disagree": 0}, "mean_difference": 7.0, "mean_absolute_difference_as_percent_of_the_mean_size": 3.3, "mean_absolute_difference_in_changes_between_members_as_percent_of_their_mean_size": 3.4}, "LDA against r2SCAN": {"on_each_member's_sign": {"agree": 3, "disagree": 0}, "on_each_pair's_order": {"agree": 3, "disagree": 0}, "mean_difference": 34.3, "mean_absolute_difference_as_percent_of_the_mean_size": 16.0, "mean_absolute_difference_in_changes_between_members_as_percent_of_their_mean_size": 1.3}}}, {"quantity": "the narrowing of the gap in the repeated cell, in eV", "methods_and_checks": [{"for": ["−2% of biaxial strain", "+2% of biaxial strain"], "about": "Repeating the fault confines an edge that it doesn't bind, which lessens a narrowing or makes it negative. A lone fault has no such part. r²SCAN relaxed a member in the DFT code, with plane waves and PAW, and any other functional is a single point on that structure, scaled to its own volume but for HSE06 and TASK. Against 12 measured falls of an exciton's energy at stacking faults, HSE06's narrowing had a median error of 23% (0.03 eV). It was within 15% for six of seven faults in 4H-SiC and 78% too large for the (4,1) fault, and 31 to 52% too small in GaN, ZnO and GaAs. Other boundaries' levels weren't checked. Cells half as long again moved five narrowings by 0.02 eV (14%) on average, and more than doubled 3C-SiC's, which is polar. The effect of strain or of carriers hasn't been checked against measurements."}, {"for": ["none"], "about": "Repeating the fault confines an edge that it doesn't bind, which lessens a narrowing or makes it negative. A lone fault has no such part. r²SCAN relaxed a member in the DFT code, with plane waves and PAW, and any other functional is a single point on that structure, scaled to its own volume but for HSE06 and TASK. Against 12 measured falls of an exciton's energy at stacking faults, HSE06's narrowing had a median error of 23% (0.03 eV). It was within 15% for six of seven faults in 4H-SiC and 78% too large for the (4,1) fault, and 31 to 52% too small in GaN, ZnO and GaAs. Other boundaries' levels weren't checked. Cells half as long again moved five narrowings by 0.02 eV (14%) on average, and more than doubled 3C-SiC's, which is polar."}], "members": [{"member": "−2% of biaxial strain", "HSE06": 0.05, "r2SCAN": 0.054, "TASK": 0.043}, {"member": "none", "HSE06": 0.052, "r2SCAN": 0.058, "TASK": 0.047}, {"member": "+2% of biaxial strain", "HSE06": -0.003, "r2SCAN": -0.001, "TASK": -0.011}], "agreement": {"margin": 0.01, "all methods": {"on_each_member's_sign": {"agree": 2, "disagree": 0, "too_close_to_tell": 1}, "on_each_pair's_order": {"agree": 2, "disagree": 0, "too_close_to_tell": 1}}, "r2SCAN against HSE06": {"on_each_member's_sign": {"agree": 2, "disagree": 0, "too_close_to_tell": 1}, "on_each_pair's_order": {"agree": 2, "disagree": 0, "too_close_to_tell": 1}, "mean_difference": 0.004, "mean_absolute_difference_as_percent_of_the_mean_size": 11.4, "mean_absolute_difference_in_changes_between_members_as_percent_of_their_mean_size": 7.3}, "TASK against HSE06": {"on_each_member's_sign": {"agree": 2, "disagree": 0, "too_close_to_tell": 1}, "on_each_pair's_order": {"agree": 2, "disagree": 0, "too_close_to_tell": 1}, "mean_difference": -0.00667, "mean_absolute_difference_as_percent_of_the_mean_size": 19.0, "mean_absolute_difference_in_changes_between_members_as_percent_of_their_mean_size": 5.5}}}]}